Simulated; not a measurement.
{"formula": "GdCd4O(BO3)3", "space_group": "Cm", "property": "lattice thermal conductivity", "of": {"temperature_K": 300}, "method": {"name": "harmonic phonons by finite displacements in r²SCAN", "program": "Our DFT code for the forces and phonopy 4.13 for the interpolation, with our own scripts for the force constants and sums", "known_error": "In our tests of r²SCAN, 11 of 136 crystals with a measured structure had an imaginary mode, and in 7 crystals whose lowest mode was at 20i to 73i cm⁻¹, VASP's lay within 9 cm⁻¹ of it."}, "notes": ["Wavevectors q are in the reciprocal axes of the conventional cell.", "The remaining notes are on the crystal's structure and ground state.", "The gap in r²SCAN is typically 20 to 30% too narrow, by our tests.", "r²SCAN can choose the wrong magnetic order, or give one to a crystal that really has none."], "caution": "Some of these results are doubtful; see the notes after them.", "structure": {"cell": {"a": 7.934, "b": 15.711, "c": 3.528, "beta": 100.12}, "sites": [["Gd", "2a", 0.0018, 0, -0.0058], ["Cd", "4b", 0.1435, 0.3874, 0.336], ["Cd", "4b", 0.2677, 0.1842, 0.6394], ["B", "2a", 0.3752, 0, 0.7082], ["B", "4b", 0.4579, 0.3036, 0.091], ["O", "2a", 0.2011, 0, 0.5849], ["O", "2a", 0.8224, 0, 0.4209], ["O", "4b", 0.0968, 0.1435, 0.0736], ["O", "4b", 0.298, 0.3255, 0.8963], ["O", "4b", 0.4614, 0.0764, 0.7691], ["O", "4b", 0.4797, 0.232, 0.3158]], "relaxed_in": "r²SCAN", "starting_structure": "a measured one from the Crystallography Open Database"}, "values": {"conductivity_W_per_m_K": null}, "ground_state": {"method": "r²SCAN", "program": "our DFT code", "energy_above_hull_meV_per_atom": 6, "magnetic_order": "antiferromagnetic"}, "notes_on_the_results": {"notes": ["No conductivity was calculated, since the Boltzmann equation needs every phonon to be real.", "There are imaginary modes at 3 of the 6 wavevectors that were calculated. The lowest calculated mode is 41i cm⁻¹ at q = (1/2, 1/2, 1/2). It has 46% of its kinetic energy on O, 29% on Cd and 24% on Gd. O moves furthest. So the crystal would distort at 0 K, unless zero-point motion prevents it. Heat can make such a structure stable, which harmonic phonons can't show."]}, "run_times": {"this_property": ["Our DFT code, r²SCAN single point, 254 runs (spin-polarised): from 21 s (36 atoms, 40 k-points) to 2.3 min (72 atoms, 20 k-points) on 16 vCPUs, summing to 4.2 h.", "Our DFT code, PBEsol single point (36 atoms, 24 k-points, spin-polarised): 34 s on 4 vCPUs (AMD EPYC).", "Our DFT code, PBEsol single point (36 atoms, 96 k-points, spin-polarised): 33 s on 16 vCPUs (AMD EPYC).", "Our DFT code, PBEsol relaxation (36 atoms, 24 k-points, spin-polarised, 6 steps): 22 s on 16 vCPUs (AMD EPYC).", "Our DFT code, PBEsol single point with band energies, 3 runs (36 atoms, 96 k-points, spin-polarised): from 44 s (bands at 21 k-points) to 78 s (bands at 80 k-points) on 16 vCPUs (AMD EPYC), summing to 2.8 min.", "Our DFT code, PBEsol DFPT permittivity and Born charges with their ground state (36 atoms, 36 k-points, further k-points of its own for the field's response, spin-polarised): 2.4 min on 16 vCPUs (AMD EPYC).", "phonopy, phonon spectrum and thermal properties from given force constants (18 atoms): 11 s on 4 vCPUs (Intel Xeon).", "phonopy, phonon density of states from given force constants (18 atoms): 5 s on 4 vCPUs (Intel Xeon).", "Together these used 70 vCPU-hours."]}}